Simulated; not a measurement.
{"formula": "BeGeP2", "space_group": "I-42d", "property": "relaxed structure and formation energy", "method": {"name": "r²SCAN", "program": "dft", "known_error": "On compounds other than oxides and halides in our tests, it missed measured formation enthalpies by 0.06 eV per atom and volumes by 1.6% on average. Its competing phases and elements may have used any of our builds. Put on one zero, their energies agreed within 0.13 meV per atom in nine of ten, but about one magnetic run in fifty ended in another state."}, "notes": ["A learned potential took the relaxation's first steps, and DFT finished it. No distortion of lower symmetry was looked for, except any that an order of spins or orbitals brings, so the crystal may be unstable against one.", "The hull is built from a list of measured and predicted phases of these elements, in the same method. Most of those were relaxed by a learned potential and then loosely by DFT, which in a few left the potential's cell as it was.", "The formation energy is relative to hcp Be, diamond Ge and black P (measured enthalpies usually start from red P or else from white P, which lies higher).", "Our list of phases has no other structure of this formula, so none was compared.", "The relaxed crystal is itself among the listed phases, one from the Materials Project.", "The gap in r²SCAN is typically 20 to 30% too narrow, by our tests."], "values": {"formation_energy_eV_per_atom": -0.341, "energy_above_hull_meV_per_atom": 0, "cohesive_energy_eV_per_atom": 3.95, "band_gap_eV": 1.14, "gap_is_direct": false, "least_direct_gap_eV": 1.54, "density_g_per_cm3": 3.41, "volume_Å3_per_atom": 17.47, "magnetic_order": "none", "dimensions_of_bonding": 3, "is_polar": false, "nearest_neighbours_Å": {"Be–P": 2.17, "Ge–P": 2.33}, "neighbours": {"Be": "4 P at 2.17 Å [BeP₄ tetrahedron]", "Ge": "4 P at 2.33 Å [GeP₄ tetrahedron]", "P": "2 Be at 2.17 Å and 2 Ge at 2.33 Å"}, "shortest_distances_of_other_pairs_Å": {"Be–Ge": 3.67, "Be–Be": 3.67, "Ge–Ge": 3.67}, "lowest_mixture_of_other_formulas": [{"formula": "BeP2", "space_group": "C2/c", "share_of_atoms": 0.75, "formation_energy_eV_per_atom": -0.401, "structure_is_from": "the Materials Project"}, {"formula": "Ge", "share_of_atoms": 0.25}], "energy_above_that_mixture_meV_per_atom": -41}, "structure": {"cell": {"a": 5.185, "c": 10.399}, "sites": [["Be", "4a", 0, 0, 0], ["Ge", "4b", 0, 0, 0.5], ["P", "8d", 0.2245, 0.25, 0.125]], "relaxed_in": "r²SCAN", "before_relaxation": {"source": "a calculated one from the Materials Project", "space_group": "I-42d", "cell": {"a": 5.182, "c": 10.402}, "sites": [["Be", "4a", 0, 0, 0], ["Ge", "4b", 0, 0, 0.5], ["P", "8d", 0.2246, 0.25, 0.125]]}}, "notes_on_the_results": {"notes": ["Through its 4 P, Be shares corners with 4 Be (Be–P–Be 115°) and 8 Ge. Through its 4 P, Ge shares corners with 8 Be and 4 Ge (Ge–P–Ge 104°).", "No moments survive from a start with parallel spins.", "The band gap is indirect, from Γ to a point near k = (0, 0, 0.9). The least direct gap lies at Γ. Here k is in the reciprocal axes of the conventional cell."]}, "run_times": {"relaxation_and_ground_state": ["The learned potential PET-MAD, first guess at the structure, which DFT may not use (8 atoms): 9 s on 4 vCPUs (Intel Xeon).", "r²SCAN single point, 2 runs (8 atoms): 7 s (245 k-points) and 8 s (75 k-points, spin-polarised) on 4 vCPUs (Intel Xeon Platinum 8375C).", "r²SCAN relaxation (8 atoms, 75 k-points, 5 steps): 7 s on 4 vCPUs (Intel Xeon 6975P-C).", "r²SCAN single point with band energies, 3 runs (8 atoms, 75 k-points): from 3 s (bands at 10 k-points) to 6 s (bands at 56 k-points) on 4 vCPUs, summing to 13 s.", "Together these used 2.9 vCPU-minutes."]}}